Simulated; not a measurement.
{"formula": "Li2YInBr6", "space_group": "R3", "property": "spin–orbit splittings at the band edges", "method": {"name": "r²SCAN with spin–orbit coupling", "program": "dft", "known_error": "In our tests on 11 semiconductors with no atom heavier than tellurium, r²SCAN's split-off energies were typically 5% under the measured ones (in Carrier and Wei, arXiv:cond-mat/0403409), while its gaps are usually too narrow, and its spin splittings have had only one test against measurement (Sakano et al., arXiv:1205.3005)."}, "notes": ["The bands, and so the gap, were made self-consistent with spin–orbit coupling, with no atom moved.", "Coordinates of k are in the reciprocal axes of the conventional cell.", "The remaining notes are on the crystal's structure and ground state.", "The gap of a halide in r²SCAN+rVV10 is typically 25 to 35% too narrow, by our tests."], "values": {"r²SCAN_gap_without_the_coupling_eV": 3.39, "r²SCAN_gap_with_the_coupling_eV": 3.32, "valence_top_at": "near k = (0.14, 0.03, 1.44)", "conduction_bottom_at": "near k = (0.24, 0.24, 1.02)", "valence_spin_splitting_meV": 18, "conduction_spin_splitting_meV": 72}, "structure": {"cell": {"a": 7.158, "c": 19.359}, "sites": [["Li", "3a", 0, 0, 0], ["Li", "3a", 0, 0, 0.4879], ["Y", "3a", 0, 0, 0.6813], ["In", "3a", 0, 0, 0.2078], ["Br", "9b", 0.0135, 0.3348, 0.0826], ["Br", "9b", 0.0045, 0.582, 0.253]], "relaxed_in": "r²SCAN+rVV10", "starting_structure": "a calculated one from the Alexandria database"}, "ground_state": {"method": "r²SCAN+rVV10", "program": "dft", "energy_above_hull_meV_per_atom": 42, "magnetic_order": "none"}, "notes_on_the_results": {"notes": ["Without the coupling, neither edge is a threefold level that lies clear of the other bands, so no split-off energy is given.", "Spins at the valence edge: the band's two branches lie 18 meV apart. The edge lies 0.158 Å⁻¹ from the zone-boundary point k = (0, 0, 1.5), where time reversal makes them meet, and 19 meV higher than the band there. That is more than the splitting, so the edge has been moved by something else, and no linear coefficient describes it. Close to that point the band's branches part by 2αk, with α of 0.09 eV Å across [0 0 1] and next to nothing along it, which doesn't count as the edge's.", "Spins at the conduction edge: the band's two branches lie 72 meV apart. The edge is a valley away from the k-points at which time reversal makes them meet, so it has no linear coefficient. Of such points the band comes nearest to the edge at the zone-boundary point k = (0, 0.5, 1), 76 meV higher, near which its branches part by 2αk, with α of 0.24 eV Å roughly along [0 1 0], 0.15 roughly along [1 0 −1], and next to nothing at right angles to both."]}, "run_times": {"this_property": ["r²SCAN single point, 2 runs (10 atoms): 9 s (50 k-points) and 19 s (162 k-points) on 4 vCPUs (Intel Xeon).", "r²SCAN single point with band energies, 3 runs (10 atoms, 50 k-points): from 19 s to 21 s (both of those: bands at 45 k-points) on 4 vCPUs (Intel Xeon), summing to 61 s.", "r²SCAN+SOC single point with band energies (10 atoms, 50 k-points, with a search for the band edges over many further k-points): 33 s on 16 vCPUs (Intel Xeon).", "Together these used 15 vCPU-minutes."]}}